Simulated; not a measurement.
{"film": "amorphous In₂O₃", "defect": "two H in an oxygen vacancy", "method": "Plane-wave PAW DFT in VASP 6.6.1, with the potentials In_d, Ga_d_GW, Zn, O and H, at 450 eV, in a periodic amorphous cell of about 72 metal atoms, made self-consistent at the one k-point (¼, ¼, ¼). Each run begins with a rough one in PBEsol, which in a charged cell gives a BRMIX warning, as it starts from neutral atoms. Every run is a single point at a structure that r²SCAN relaxed in our DFT code, in a cell that a learned potential had quenched. A defect's structure is a minimum from a search about one site. It needn't be the lowest there, nor its charge the stable one. The cell has one defect for about 100 O, and a uniform background cancels any charge. Its O are matched to the perfect film's by the least movement, which also names any vacant site, and a distance from the defect is from the nearest of that site and its H. r²SCAN and LAK are meta-GGAs, and HSE06 is a screened hybrid. A quadrupole coupling, as NMR sees it, is C_Q = eQV_zz/h, where V_zz is the largest principal value in size of the electric field gradient at the nucleus, with the atoms at rest and no spin. η is that tensor's asymmetry, from 0 to 1, and near 1 the sign of C_Q means little. Q is 2.85783 for ²H, −25.58 for ¹⁷O, 772 for ¹¹⁵In, 107 for ⁷¹Ga and 122 for ⁶⁷Zn, in mb (Pyykkö, Mol. Phys. 116, 1328, 2018), the last good to 8%. The cores are frozen, so their polarisation is left out. The atoms described are any H, any hydroxyl's O, the nearest metal to any H on metal and, where electrons are trapped, the nearby metal or pair of metals whose spheres gain most s electrons in r²SCAN. Beside an H, those must also match the metals that hold the electrons in our DFT code. If that leaves no O or no metal, the most changed one is added, which is that within 4 Å whose 1s level the defect moves most, up or down. In, Ga and Zn count as bonded to O within 2.65, 2.35 and 2.5 Å, and to H within 2.45, 2.2 and 2.25, and H to O within 1.3.", "film's_making": "The film is modelled by 7 cubic, periodic and stoichiometric cells of 180 atoms, with no surface and no hydrogen of their own. A learned potential cooled each from a melt, at 30 K/ps from 1,900 to 700 K, at no pressure. Most compositions were cooled more slowly, but those like this one then tend to crystallise. 5 more of this film's cells were dropped for beginning to crystallise. r²SCAN relaxed the cells to zero pressure, though a cube keeps a shear stress of about 1 GPa, and aged them: it put a vacancy (neutral, and +2) or a proton at each O, or a hydride beside each metal atom, relaxed, undid that and relaxed again, and kept any form that was over 0.04 eV lower with no O–O or metal–metal bond. A wider search can still find lower ones. A sputtered or ALD film isn't made so, and its structure may differ.", "known_errors": "Against PySCF's r²SCAN with all electrons in 11 small molecules, the gradients at In, Ga and Zn were on average 10 to 12% too small with the usual potentials, and 2 to 4% with semicore ones, which free the next s and p shells. With either they were about 4% too small at O, and 3% too large at H. In four cells of amorphous InGaZnO₄, semicore potentials raised In's by 10%, Ga's by 9% and Zn's by 4%. No value here is corrected for that. In five defects' cells with the usual potentials, a cutoff of 600 eV or four k-points moved an element's in r²SCAN by under 1% on average. No larger cell was tried, and no second code has repeated a film.", "lab_check": "Against seven measured couplings of Zn, Ga and O in crystalline oxides and hydroxides, r²SCAN's median miss was 20%, which misses our bar of 15%, LAK's 20% and HSE06's 18%. r²SCAN's were 20 to 26% too small at three Ga, 43% at the one Zn, and up to 17% too large at three O. With semicore potentials, which we tried afterwards, its median miss was 18%. We found none at In or H, or in a film.", "series": "Quadrupole couplings: pairs of H in oxygen vacancies in amorphous In₂O₃", "cell": {"name": "cell 6, site 162", "atoms_with_no_defect": "In72 O108", "side_Å": 13.45, "film's_density_g/cm³": 6.77}, "charge": "0", "hydrogen_is": "two H on metals", "metals_about_the_vacant_site_in_the_perfect_film": "In4", "atoms_within_4_Å_of_the_defect_or_described_below,_by_their_numbers_in_this_cell,_xyz_in_Å": "the vacant site: 0.02 0.30 0.34; H 179: 0.00 0.00 0.00; H 180: 2.68 -1.48 0.30; In 53: 1.57 -0.48 -0.90; In 31: 4.30 -0.55 0.69; In 18: -1.59 0.47 -1.19; In 17: -1.24 -1.14 1.72; O 120: 1.98 -2.28 -1.93; O 157: 2.71 1.03 0.20; O 92: 3.02 -3.85 1.19; O 130: 3.65 -1.14 2.68; O 81: 4.77 -1.14 -1.36; O 105: -2.43 -1.28 -0.05; O 100: 0.52 -2.13 1.93; O 151: -0.67 -0.65 -2.70; In 40: 1.74 1.98 1.90; In 59: 3.99 -3.06 -1.81; O 122: 1.06 0.39 3.15; O 90: -2.51 1.98 -0.03; O 112: -2.04 0.47 2.68; O 124: -0.69 2.23 -2.09; O 162: -0.13 2.64 2.46; In 43: 0.92 -4.08 1.30; O 132: 1.79 0.36 -2.81; In 22: 4.48 -3.18 2.68; In 0: 1.64 -1.55 3.61; O 93: 5.95 -2.00 1.40; O 144: -0.32 -3.54 -0.37; In 64: 0.92 -4.20 -1.95; In 50: -0.61 1.32 4.10; O 102: 5.81 0.81 1.11; O 170: 2.86 -4.95 -1.60", "nuclei": [{"nucleus": "²H of atom 179", "is": "an H on metal", "neighbours_(and_how_many_O_each_metal_has)": "In at 1.87 Å (3 O), In at 2.04 Å (5 O), In at 2.41 Å (4 O); nearest O at 2.75 and 2.86 Å", "C_Q_MHz": {"r²SCAN": 0.04, "LAK": 0.041, "HSE06": 0.041}, "η": {"r²SCAN": 0.59, "LAK": 0.61, "HSE06": 0.6}}, {"nucleus": "²H of atom 180", "is": "an H on metal", "neighbours_(and_how_many_O_each_metal_has)": "In at 1.91 Å (5 O), In at 1.91 Å (3 O); nearest O at 2.46 and 2.51 Å", "C_Q_MHz": {"r²SCAN": 0.04, "LAK": 0.041, "HSE06": 0.041}, "η": {"r²SCAN": 0.61, "LAK": 0.6, "HSE06": 0.6}}, {"nucleus": "¹⁷O of atom 157", "is": "the most changed O within 4 Å", "neighbours_(and_how_many_O_each_metal_has)": "In at 2.10 Å (5 O), In at 2.18 Å (5 O), In at 2.19 Å (3 O), In at 2.29 Å (5 O)", "from_the_defect_Å": 2.51, "in_the_perfect_film": "In at 2.16 Å (5 O), In at 2.17 Å (5 O), In at 2.21 Å (5 O), In at 2.22 Å (6 O)", "moved_from_there_Å": 0.34, "in_the_perfect_film_in_r²SCAN": {"C_Q_MHz": 1.82, "η": 0.83}, "C_Q_MHz": {"r²SCAN": 1.61, "LAK": 1.49, "HSE06": 1.71}, "η": {"r²SCAN": 0.66, "LAK": 0.77, "HSE06": 0.61}}, {"nucleus": "¹¹⁵In of atom 53", "is": "the nearest metal to an H on metal", "neighbours": "O at 2.10, 2.11 and 2.19 Å; H at 1.87 and 1.91 Å; nearest metal In at 3.16 Å", "from_the_defect_Å": 1.87, "in_the_perfect_film": "O at 2.06, 2.06, 2.06, 2.21 and 2.36 Å; nearest metal In at 3.10 Å", "moved_from_there_Å": 0.37, "in_the_perfect_film_in_r²SCAN": {"C_Q_MHz": -302, "η": 0.3}, "C_Q_MHz": {"r²SCAN": 210, "LAK": 208, "HSE06": 218}, "η": {"r²SCAN": 0.22, "LAK": 0.2, "HSE06": 0.23}}, {"nucleus": "¹¹⁵In of atom 31", "is": "the nearest metal to an H on metal", "neighbours": "O at 2.07, 2.18, 2.18, 2.29 and 2.31 Å; H at 1.91 Å; nearest metal In at 3.16 Å", "from_the_defect_Å": 1.91, "in_the_perfect_film": "O at 2.06, 2.11, 2.13, 2.17 and 2.26 Å; nearest metal In at 3.22 Å", "moved_from_there_Å": 0.12, "in_the_perfect_film_in_r²SCAN": {"C_Q_MHz": 91, "η": 0.74}, "C_Q_MHz": {"r²SCAN": -225, "LAK": -227, "HSE06": -237}, "η": {"r²SCAN": 0.88, "LAK": 0.87, "HSE06": 0.88}}], "other_atoms_within_4_Å": {"columns": "the atom (and its neighbours), its distance from the defect in Å, C_Q in MHz in the perfect film in r²SCAN, the same here in r²SCAN, LAK and HSE06, and η here in r²SCAN", "rows": ["In 18 (5 O and 1 H, was 6 O) 2.04 98 -214 -213 -229 0.55", "In 17 (4 O and 1 H, was 5 O) 2.36 228 -259 -260 -278 0.15", "O 120 (In4) 2.46 -2.43 1.85 1.79 1.91 0.61", "O 92 (In3) 2.56 3.28 4.42 4.06 4.71 0.62", "O 130 (In4) 2.59 2.71 2.53 2.36 2.72 0.30", "O 81 (In3) 2.68 5.98 5.37 4.91 5.68 0.38", "O 105 (In4) 2.75 5.08 4.45 4.17 4.69 0.44", "O 100 (In3) 2.79 4.57 5.12 4.75 5.40 0.87", "O 151 (In3, was In4) 2.86 -2.75 -2.34 -2.23 -2.46 0.69", "In 40 (5 O, was 6 O) 2.87 -217 249 244 265 0.97", "In 59 (5 O) 2.94 257 258 255 271 0.29", "O 122 (In3) 3.00 3.28 3.86 3.48 4.16 0.50", "O 90 (In3, was In4) 3.06 4.22 5.03 4.58 5.36 0.15", "O 112 (In4) 3.12 2.68 3.74 3.53 3.88 0.65", "O 124 (In4) 3.14 3.51 3.23 2.97 3.47 0.48", "O 162 (In3) 3.17 5.60 5.66 5.15 5.96 0.45", "In 43 (5 O) 3.30 -215 -120 -119 -126 0.82", "O 132 (In4) 3.35 2.20 2.25 2.09 2.38 0.96", "In 22 (6 O) 3.44 124 104 104 110 0.65", "In 0 (6 O) 3.48 146 129 126 135 0.58", "O 93 (In4) 3.49 2.48 2.64 2.43 2.81 0.75", "O 144 (In3) 3.57 4.91 5.55 5.21 5.79 0.58", "In 64 (5 O) 3.94 -177 -162 -159 -172 0.95", "In 50 (6 O) 3.95 -157 -153 -151 -161 0.75", "O 102 (In3) 3.96 4.03 4.76 4.46 4.99 0.46", "O 170 (In4) 3.96 2.38 2.19 2.01 2.35 0.70"]}, "run_times": ["r²SCAN ground state, with core levels and field gradients, in VASP, 2 runs (180 to 181 atoms): 550 to 645 s each on 16 vCPUs (AMD EPYC).", "LAK ground state, with core levels and field gradients, in VASP (181 atoms): 710 s on 16 vCPUs (Intel Xeon).", "HSE06 ground state, with core levels and field gradients, in VASP (181 atoms): 3,722 s on 16 vCPUs (AMD EPYC)."]}